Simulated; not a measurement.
{"formula": "Nb2Pd3S8", "space_group": "Pbam", "property": "surface energy and band edges", "of": {"face": "(1 1 0)", "termination": "Pd, with S at 0.27 Å, S at 0.56 Å and Nb at 2.29 Å beneath it as cut"}, "method": {"name": "r²SCAN on a slab, with HSE06 for the band edges that are marked so", "program": "dft", "known_error": "In our tests on ten faces, ionisation energies were on average 0.4 eV off in HSE06 and 0.8 in r²SCAN, and up to 1.1 and 1.7 too low (MgO), and seven faces' affinities 0.3 and 0.4 eV off on average, and up to 0.9 and 1.2; the surface energy is untested."}, "notes": ["The band edges are the crystal's own, and leave out the face's states in the gap.", "The cut isn't flat, but goes round some atoms.", "The cut breaks 3.2 Pd–S (2.53 Å) bonds per nm², for the two new faces together.", "The slab is bare and stoichiometric. A learned potential (PET-OMat) chose its cut and starting positions, from which r²SCAN relaxed it, with its middle held. A reconstruction may have been missed."], "structure": {"cell": {"a": 10.626, "b": 14.711, "c": 3.462}, "sites": [["Pd", "2a", 0, 0, 0], ["Pd", "4g", 0.1389, 0.2751, 0], ["Nb", "4h", 0.1984, 0.8779, 0.5], ["S", "4g", 0.033, 0.8434, 0], ["S", "4g", 0.2204, -0.0008, 0], ["S", "4h", 0.0722, 0.373, 0.5], ["S", "4h", 0.2354, 0.7146, 0.5]], "relaxed_in": "r²SCAN", "starting_structure": "a calculated one from the Open Quantum Materials Database", "slab": {"atoms": 78, "thickness_A": 25.8, "surface_cell": {"a": 3.46, "b": 18.15, "gamma": 90.0}}}, "values": {"surface_energy_J_per_m2": 0.18, "ionisation_energy_eV": 5.72, "electron_affinity_eV": 4.9, "ionisation_energy_hse06_eV": 6.01, "electron_affinity_hse06_eV": 4.76, "gap_at_face_eV": 0.58, "empty_surface_states_below_conduction_bottom_eV": 0.24, "tensile_surface_stress_averaged_over_directions_N_per_m": 0.0, "outer_atoms_move_out_from_slab_middle_A": {"Pd": -0.07}}, "ground_state": {"method": "r²SCAN", "program": "dft", "energy_above_hull_meV_per_atom": 0, "magnetic_order": "none"}, "notes_on_the_results": {"notes": ["The remaining notes are on the crystal's structure and ground state.", "At its size, the gap in r²SCAN is typically 20 to 40% too narrow, by our tests, and can be under half the real one."]}, "run_times": {"this_property": ["The learned potential PET-OMat, first guess at the structure, which DFT may not use (26 atoms): 11 s on 4 vCPUs (AMD EPYC).", "The learned potential PET-OMat, screening and relaxations of candidate slabs, 4 runs: from 49 s (at most 128 atoms, 1 face) to 7.5 min (at most 128 atoms, 12 faces) on 16 vCPUs (AMD EPYC), summing to 13 min.", "r²SCAN relaxation in a fixed cell, 6 runs (cell with vacuum): from 32 s (26 atoms, 21 k-points, 7 steps) to 93 s (78 atoms, 14 k-points, 6 steps) on 16 vCPUs (AMD EPYC), summing to 5.2 min.", "r²SCAN single point, 9 runs: from 10 s (26 atoms, 81 k-points) to 45 s (52 atoms, 27 k-points, cell with vacuum) on 16 vCPUs (AMD EPYC), summing to 3.9 min.", "r²SCAN single point, 3 runs (26 atoms, cell with vacuum): from 33 s (10 k-points) to 95 s (18 k-points) on 4 vCPUs (Intel Xeon), summing to 2.8 min.", "r²SCAN single point with band energies, 3 runs (cell with vacuum): from 69 s (52 atoms, 27 k-points, bands at 23 k-points) to 1.9 min (78 atoms, 18 k-points, bands at 16 k-points) on 16 vCPUs (AMD EPYC), summing to 4.8 min.", "r²SCAN single point with band energies, 2 runs (26 atoms, bands at 1 k-point): 47 s (32 k-points) and 47 s (42 k-points) on 4 vCPUs (Intel Xeon).", "HSE06 single point with band energies (26 atoms, 32 k-points, bands at 5 k-points): 44 s on 32 vCPUs (AMD EPYC).", "HSE06 single point (26 atoms, 32 k-points): 35 s on 32 vCPUs (AMD EPYC).", "HSE06 single point, 3 runs (cell with vacuum): from 39 s (26 atoms, 10 k-points) to 2.1 min (52 atoms, 5 k-points) on 16 vCPUs (AMD EPYC), summing to 4.4 min.", "Together these used 9.5 vCPU-hours.", "These runs were for 3 cuts of its faces together."]}}